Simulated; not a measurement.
{"property": "core-level binding energies and their shifts (XPS)", "surface": "bare Si(111), with adatoms and rest atoms (2×2)", "species": "CO (carbon monoxide), after a reaction on the surface. Its C is bonded to 2 Si of the surface. It has gone into one of the slab's bonds. Within the slab 1 Si–Si bond opened.", "structure_from": "r²SCAN+rVV10 in our DFT code relaxed it, after a search with a learned potential. That search was for the whole adsorbate and met this product on the way, so other products may lie lower, and the barrier to it wasn't calculated. In that functional it lies at -0.67 eV from the clean slab and the free adsorbate.", "series": ["Core levels of the products of the adsorption of CO on Si(111), changing how the surface is ended"], "slab": "The slab was cut from the bulk crystal, with 3 bilayers, adatoms on T4 sites and an H-capped back. The lowest bilayer and its H are held. Here its cell has 75 Si, 12 H, C and O in all, on 1.54 nm², which makes 0.65 of the added species per nm². The (2×2) pattern is a model of the real face's larger 7×7 reconstruction.", "definition": "A binding energy is the energy that takes one electron out of that atom's core shell, with the other electrons relaxed and the nuclei held, as in the main line of an X-ray photoelectron spectrum (XPS). It counts from the clean face's vacuum level, with the substrate's own lines held where they are on the clean face, as spectra are aligned in practice. A measured spectrum counts from the sample's Fermi level, and so lies several eV lower, so it's the distances between the lines here, the substrate's included, that compare with one. A shift is this line less the other, so that a positive one is a higher binding energy. Its initial-state part is the change in the depth of the shell's Kohn–Sham level without a hole, and its final-state part is the rest, which is negative where the hole is better screened. Satellites, multiplets and vibrations are left out.", "method": "Plane-wave PAW DFT in VASP 6.6.1, in r²SCAN, HSE06 and PBEsol, all on that one structure, with a cutoff of 450 eV, real-space projectors, Gaussian smearing of 0.05 eV, a shifted 2×2 mesh, and the Coulomb kernel cut off across the vacuum. The PAW files are Si_GW, H, C and O. Each energy is the difference of two self-consistent total energies, with and without the hole (ΔSCF). The hole is spherical and has no spin, and the rest of the core is frozen. The runs have no spin. The electron leaves the slab. Our own classical correction turns the thin slab, with a hole in every cell, into a thick solid with one hole. It treats the hole as a charge in a layered dielectric (after Komsa and Pasquarello, Phys. Rev. Lett. 110, 095505, 2013), whose permittivity is the slab's own answer to a field in r²SCAN. With a hole the bands' fillings are held, with few or no empty bands, so VASP's warnings of too few bands and of their order are expected. The energy is minimised until a step gains under 3 meV, or for at most 16 steps (twice, if those still gain over 30), in PBEsol from the ground state's orbitals, and then in each other functional from the last one's. That aims at the state which grows out of the ground state, though where the hole pulls an empty level down, electrons can drift into it. HSE06 took one point of that mesh, plus r²SCAN's change from there to the whole mesh. Charges are Bader's, from critic2, and count the hole's own. They're only a rough guide to a shift, since a hole makes its atom's basin swell, and the border between two atoms of one element moves easily. So a species' gain of Bader electrons overstates what the hole draws from the slab, most of all where its atom is bonded to the surface. A bond here is a distance within about 0.4 Å of the sum of two covalent radii.", "scale": "The calculation gives only differences, so each functional is made to match one measured line of each element, which no shift depends on: C 1s at 290.84 eV in CH4 gas (as given by Wang and Chong, 2025); O 1s at 539.9 eV in H2O gas (as given by Ozaki et al., 2016); Si 2p3/2 at 107.1 eV in SiH4 gas (our estimate from the 107.3 eV that Ozaki et al., 2016 give for Si 2p, which we take for the doublet's centre).", "known_errors": "Our lab check was on bare and ended faces of Si, Ge, diamond and SiC, small organic molecules on Si and Ge, and bare III–V faces. r²SCAN missed 31 measured shifts between two lines of one element in one sample by 0.12 eV on average, or 25% of their mean size (HSE06 by 0.12 eV and PBEsol by 0.14 eV), and by 0.6 at most, and had the right sign in 24 of the 25 of 0.2 eV or more. It missed 6 distances between lines of unlike elements by 0.17 eV on average, or 0.06% (HSE06 by 0.16 eV and PBEsol by 0.24 eV), and by 0.3 at most. In a change of those from one species or surface to another it missed by 0.23 eV, or 25% of the changes' mean size. That met our own marks. On the molecules by which we chose the PAW files, r²SCAN's shifts differed on average from those of all-electron PySCF, whose whole core relaxes, by 0.05 eV for C (1%; 10 molecules; 0.03 eV in the final-state part alone), 0.03 eV for O (2%; 8 molecules; 0.05 eV in the final-state part alone) and 0.18 eV for Si (7%; 6 molecules; 0.11 eV in the final-state part alone). In tests on a few insulators and semiconductors, a line moved by 0.03 eV on average and 0.16 at most with the holes twice as far apart, at the same coverage (21 holes, in PBEsol); by 0.03 eV on average and 0.10 at most with a thicker slab (9 holes, in PBEsol); by 0.01 eV on average and 0.08 at most with a finer k-mesh (15 holes, in PBEsol); by 0.03 eV on average and 0.13 at most with a cutoff of 600 eV and exact projectors (9 holes, in r²SCAN). No shift of a surface species from a free molecule was checked against measurements, and such a one also has the error of the face's vacuum level. The lines are for this coverage, and include the field of the species in the other cells. In three PBEsol tests outside metals, a quarter of the coverage moved a line by 0.14 to 0.37 eV, or 14 to 27% of the species' change to the vacuum level. A line also depends on its structure: bonds 0.02 Å shorter moved one molecule's Hf 4f by 0.22 eV.", "substrate": {"about": "Its own lines are of a hole on one atom near the clean slab's middle, which is only 4 Å under its outermost atoms, moved by their initial-state shifts to the mean of that element's atoms there.", "binding_energy_eV": {"Si 2p3/2": {"r²SCAN": 104.08, "HSE06": 104.1, "PBEsol": 104.23}}, "electronic_permittivity_in_the_slab's_middle_in_r²SCAN": 14.9, "change_of_the_vacuum_level_from_the_clean_face's_in_r²SCAN_eV": 0.2}, "lines": [{"line": "C 1s", "atom": "C1", "which_is": "C in CO, bonded to O, and to 2 Si of the surface", "atoms_like_it_with_itself": 1, "bond_lengths_ang": {"O": [1.19], "surface Si": [1.97, 2.05]}, "height_over_the_clean_face's_outermost_heavy_atom_ang": 0.5, "doubt": "Its energy was slow to settle, probably as electrons drifted into a level that the hole pulls down. So every functional's value may include some or all of that transfer, and a measured line may be split, or lie higher. ", "binding_energy_eV": {"r²SCAN": 290.41, "HSE06": 290.61, "PBEsol": 290.46}, "shifts": [{"from": "free CO's C bonded to O", "eV": {"r²SCAN": -5.93, "HSE06": -5.9, "PBEsol": -5.93}, "initial-state_part_in_r²SCAN_eV": -0.04, "final-state_part_in_r²SCAN_eV": -5.89}], "in_r²SCAN": {"bader_charge_without_and_with_the_hole_e": [0.03, -0.48], "species'_gain_of_bader_electrons_with_the_hole": 0.86, "correction_for_the_hole's_images_already_included_eV": 1.78}}, {"line": "O 1s", "atom": "O2", "which_is": "O in CO, bonded to C", "atoms_like_it_with_itself": 1, "bond_lengths_ang": {"C": [1.19]}, "height_over_the_clean_face's_outermost_heavy_atom_ang": 1.6, "doubt": "Its energy was slow to settle, probably as electrons drifted into a level that the hole pulls down. So every functional's value may include some or all of that transfer, and a measured line may be split, or lie higher. ", "binding_energy_eV": {"r²SCAN": 535.87, "HSE06": 535.87, "PBEsol": 535.92}, "shifts": [{"from": "free CO's O bonded to C", "eV": {"r²SCAN": -6.79, "HSE06": -6.74, "PBEsol": -6.83}, "initial-state_part_in_r²SCAN_eV": -1.85, "final-state_part_in_r²SCAN_eV": -4.94}], "in_r²SCAN": {"bader_charge_without_and_with_the_hole_e": [-1.1, -0.7], "species'_gain_of_bader_electrons_with_the_hole": 0.85, "correction_for_the_hole's_images_already_included_eV": 1.86}}, {"line": "Si 2p3/2", "atom": "Si3", "which_is": "surface Si bonded to 3 Si, and to C of the species", "atoms_like_it_with_itself": 1, "bond_lengths_ang": {"Si": [2.39, 2.39, 2.4], "species C": [1.97]}, "height_over_the_clean_face's_outermost_heavy_atom_ang": -1.3, "binding_energy_eV": {"r²SCAN": 104.2, "HSE06": 104.25, "PBEsol": 104.33}, "shifts": [{"from": "the substrate's own line", "eV": {"r²SCAN": 0.13, "HSE06": 0.15, "PBEsol": 0.11}, "initial-state_part_in_r²SCAN_eV": 0.11, "final-state_part_in_r²SCAN_eV": 0.02}], "in_r²SCAN": {"bader_charge_without_and_with_the_hole_e": [0.52, -0.74], "correction_for_the_hole's_images_already_included_eV": 1.74}}, {"line": "Si 2p3/2", "atom": "Si4", "which_is": "surface Si bonded to 3 Si, and to C of the species", "atoms_like_it_with_itself": 1, "bond_lengths_ang": {"Si": [2.4, 2.4, 2.48], "species C": [2.05]}, "height_over_the_clean_face's_outermost_heavy_atom_ang": 0.1, "binding_energy_eV": {"r²SCAN": 104.55, "HSE06": 104.7, "PBEsol": 104.65}, "shifts": [{"from": "the substrate's own line", "eV": {"r²SCAN": 0.48, "HSE06": 0.59, "PBEsol": 0.42}, "initial-state_part_in_r²SCAN_eV": 0.68, "final-state_part_in_r²SCAN_eV": -0.2}], "in_r²SCAN": {"bader_charge_without_and_with_the_hole_e": [0.54, -0.42], "correction_for_the_hole's_images_already_included_eV": 1.7}}], "agreement_of_the_functionals": {"shifts_whose_sign_they_agree_on": 4, "shifts_whose_sign_they_disagree_on": 0, "their_mean_span": "0.08 eV, or 2% of the shifts' mean size"}, "clean_face's_top_atoms'_binding_energies_in_r²SCAN_eV": ["Si bonded to 4 Si, 0.0 Å deep: 104.58", "Si bonded to 3 Si, 0.7 Å deep: 103.16", "Si bonded to 4 Si, 1.3 Å deep: 104.15", "Si bonded to 4 Si, 1.8 Å deep: 104.14"], "structure": {"about": "In Å, with z along the outward normal. The atoms with lines are numbered, and the rest of the species and the slab's nearest atoms follow.", "cell_ang": [[13.315, 0.0, 0.0], [-6.657, 11.531, 0.0], [0.0, 0.0, 22.0]], "atoms": ["C1 0.00 0.00 0.00", "O2 -0.50 0.02 1.08", "Si3 -0.83 -0.01 -1.78", "Si4 2.02 -0.01 -0.37", "Si -1.89 -2.07 -2.35", "Si -1.89 2.05 -2.35", "Si 1.36 -0.01 -2.76", "Si 2.57 -1.87 -1.79", "Si 2.57 1.86 -1.79"]}, "run_times": ["the ground state of a slab in VASP, in PBEsol and then r²SCAN, with its answer to a field (89 atoms): 653 s on 16 vCPUs (Intel Xeon).", "the ground state of a slab in VASP, in PBEsol and then r²SCAN and then HSE06 (89 atoms): 866 s on 16 vCPUs (AMD EPYC).", "a core hole of a slab in VASP, in PBEsol and then r²SCAN, 4 runs (89 atoms): 299 to 676 s each on 16 vCPUs (AMD EPYC, Intel Xeon).", "a core hole of a slab in VASP, in PBEsol and then r²SCAN and then HSE06, 4 runs (89 atoms): 610 to 729 s each on 16 vCPUs (Intel Xeon)."]}